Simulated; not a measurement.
{"formula": "Sc5Pd6Zn", "space_group": "Immm", "property": "Bader charges", "method": {"name": "r²SCAN, with Bader's analysis of the density", "program": "our DFT code", "known_error": "In our tests on over 100 crystals, our DFT code's and VASP's mean charges of an element differed by 0.01 e in the median, and by about 0.3 e at most, in perchlorates, where our DFT code's match a calculation with all the electrons."}, "notes": ["Sites are numbered by element in the order of the structure's list, and are given only where an element's atoms differ by 0.05 e or more.", "A Bader charge is not an oxidation state: in a salt it's usually smaller, and in an alloy it also counts how the atoms share the space.", "Our own script averages the atoms' charges, and gives any maximum of the density on a bond between two like atoms of a non-metal or metalloid to those atoms.", "Electrons between the atoms, as in an electride, count as an atom's unless the density has a maximum there."], "values": {"mean_charges_e": {"Sc": 1.61, "Pd": -1.37, "Zn": 0.17}, "charges_of_unlike_sites_e": {"Pd1": -1.29, "Pd2": -1.41}, "mean_basin_volumes_Å3": {"Sc": 10.6, "Pd": 23.1, "Zn": 14.7}}, "structure": {"cell": {"a": 4.6, "b": 6.524, "c": 13.752}, "sites": [["Sc", "2a", 0, 0, 0], ["Sc", "4i", 0, 0, 0.342], ["Sc", "4j", 0.5, 0, 0.1695], ["Pd", "4h", 0, 0.259, 0.5], ["Pd", "8l", 0, 0.2489, 0.1669], ["Zn", "2d", 0.5, 0, 0.5]], "relaxed_in": "r²SCAN", "starting_structure": "a calculated one from the Alexandria database"}, "ground_state": {"method": "r²SCAN", "program": "our DFT code", "energy_above_hull_meV_per_atom": 23, "magnetic_order": "none"}, "run_times": {"this_property": ["Our DFT code, r²SCAN single point with Bader charges (12 atoms, 480 k-points): 15 s on 16 vCPUs (AMD EPYC)."]}}